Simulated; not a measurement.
{"formula": "Cs2HgSe2", "space_group": "Pbam", "property": "relaxed structure and ground state", "method": {"name": "LAK", "program": "VASP 6.6.1", "in_general": "The crystal is relaxed with density functional theory in VASP, a plane-wave PAW code, using LAK, a meta-GGA functional, with spin. DFT starts from a learned potential's guess (PET-MAD or PET-OMat) where that lies near the starting structure, and from the starting structure too where the guess goes far. A few collinear magnetic orders are tried wherever a moment survives, and the relaxation keeps the starting symmetry unless such an order lowers it. All this is at 0 K, for perfectly ordered crystals, without zero-point energy, spin–orbit coupling, a Hubbard U or long-range dispersion forces. VASP gives the energies, forces and stresses, and our own optimiser moves the atoms and the cell, with the stress corrected for the finite cutoff."}, "values": {"volume_Å3_per_atom": 42.42, "density_g_per_cm3": 4.89, "formation_energy_eV_per_atom": -0.993, "band_gap_eV": 2.24, "least_direct_gap_eV": 2.27, "magnetic_order": "none"}, "structure": {"cell": {"a": 8.373, "b": 10.507, "c": 4.822}, "sites": [["Cs", "4g", 0.1071, 0.3349, 0], ["Hg", "2b", 0, 0, 0.5], ["Se", "4h", 0.2318, 0.5966, 0.5]], "relaxed_in": "LAK", "starting_structure": "a measured one from the Crystallography Open Database", "before_relaxation": {"space_group": "Pbam", "cell": {"a": 8.185, "b": 10.33, "c": 4.711}, "sites": [["Cs", "4g", 0.1078, 0.3331, 0], ["Hg", "2b", 0, 0, 0.5], ["Se", "4h", 0.2302, 0.5944, 0.5]]}}, "measured": ["Measured at 100 K: a = 8.185 Å, b = 10.330 Å and c = 4.711 Å (Donsbach and Dehnen, Inorganic Chemistry Frontiers, 2016; COD 4349600). The relaxed volume is 6.5% larger. In the measured cell, the relaxed fractional coordinates put every atom within 0.03 Å of its measured place."], "notes_on_the_results": {"notes": ["Relaxed Cs₂HgSe₂: space group Pbam, 10 atoms in the primitive cell, 42.42 Å³ per atom, 4.89 g/cm³", "Neighbours: Cs has 6 Se (2 at 3.73, 2 at 3.79 and 2 at 3.80 Å) [CsSe₆ trigonal prism]. Hg has 2 Se at 2.46 Å (180° apart). Se has 1 Hg at 2.46 Å and 6 Cs (2 at 3.73, 2 at 3.79 and 2 at 3.80 Å). The shortest Cs–Cs distance is 3.91 Å.", "Formation energy: −0.993 eV per atom, from bcc Cs (space group Im-3m), fcc Hg (space group Fm-3m, not its usual form) and trigonal Se (space group P3_121).", "Magnetism: no moments survive from a start with parallel spins.", "Band gap (LAK): 2.24 eV, indirect, from a point near k = (0.39, 0, 0) to Γ. At their nearest, the two edges' k-points lie 0.29 Å⁻¹ apart. The least direct gap is 2.27 eV, at Γ. Here k is in the reciprocal axes of the conventional cell."]}, "run_times": {"this_calculation": ["VASP, LAK single point (10 atoms, 12 k-points, spin-polarised, light settings): 6.6 min on 4 vCPUs (AMD EPYC).", "The learned potential PET-OMat, finite-difference Hessian to precondition DFT's relaxation, 2 runs (10 atoms): 8 to 10 s each on 4 vCPUs (AMD EPYC).", "VASP, LAK relaxation (10 atoms, 12 k-points, 4 steps): 6.5 min on 4 vCPUs (Intel Xeon).", "VASP, LAK relaxation (10 atoms, 54 k-points, 3 steps): 3.1 min on 16 vCPUs (AMD EPYC).", "VASP, LAK single point with band energies (10 atoms, 24 k-points, bands at 85 k-points): 18 min on 4 vCPUs (Intel Xeon).", "Together these used 2.9 vCPU-hours."]}}